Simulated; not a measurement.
{"material": "amorphous SiO₂/largely crystalline HfO₂ with an oxide layer of 50% Ce and 50% Zr", "family": "dipole layers between amorphous silica and largely crystalline hafnia", "design": {"dopant": "Ce", "codopant": "Zr", "share": 50}, "added_cations_1e14_per_cm2": {"Ce": 3.63, "Zr": 3.63}, "method": "Learned potentials made this structure. NEP89 quenched the two films, and PET-MAD relaxed them, and then, with every mass set to 25 u, melted the middle of the stack at 5000 K, held it at 3200 K for 4.5 ps, cooled it to 1400 K in 9 ps and then to 100 K, and relaxed it. r²SCAN at 500 eV (PAW, Γ point, dipole correction) then relaxed it for up to 12 steps, towards 0.12 eV/Å. Atoms tagged 0 stayed where the potentials put them, and those tagged 2 moved as one body. The undoped stacks' and crystalline oxides' values were calculated beforehand in the DFT code, with the same PAW files. A threshold shift is the vacuum step of a blank, which is the same stack with a layer of HfO₂, less this stack's.", "check_against_measurements": "This method missed its check: for six elements, differences between mean shifts were 0.32 V off, where 0.25 was allowed and predicting no change gives 0.44. That supports a large change's direction, and not its size. The other quantities are unchecked. No measured shift was compared for Ce. No measured shift was compared for Zr.", "limits": "There is no silicon channel, gate metal or fixed charge, and the layer was put at the interface by hand. The potentials have no explicit long-range electrostatics. PET-MAD's energies favour large dipoles more than r²SCAN's do, so it probably exaggerates differences between layers. The slab's free faces can set its gap. The melt's height is fixed by an assumed volume for each oxide, which the added thickness mostly repeats.", "note": "This is one small glass. Its step scatters from glass to glass by 0.6 to 1.2 V, depending on the layer, so only the mean of many is a prediction. A state's shares are as the DFT code divides it among the atoms, and another division would give other shares.", "zero_of_the_shifts": "The blank only adds HfO₂ to HfO₂, which should shift nothing, yet its vacuum step lies 0.26 ± 0.05 V from that of the stack with no layer, for an unknown cause. So the zero of these shifts is unsure by about that much, and those from the blank were mostly more negative than the measured ones.", "threshold_shift_of_all_cells_V": {"mean": -0.404, "standard_error": 0.06, "cells": 124, "mean_from_the_stack_with_no_layer": -0.144}, "r2SCAN": {"vacuum_step_hafnia_less_silica_eV": -1.934, "slab_gap_eV": 1.381, "highest_filled_state_shares": {"O": 0.95, "Si": 0.03, "Hf": 0.01, "Ce": 0.0, "Zr": 0.0}, "lowest_empty_state_shares": {"O": 0.04, "Si": 0.0, "Hf": 0.0, "Ce": 0.96, "Zr": 0.0}, "threshold_shift_V": 0.29, "largest_force_left_eV_per_angstrom": 0.098, "dopants": {"Ce": {"effective_coordination_number": 4.83, "oxygen_bond_angstrom": 2.219, "share_of_its_oxygens_on_Si": 0.11, "share_of_its_oxygens_on_Hf": 0.79}, "Zr": {"effective_coordination_number": 5.42, "oxygen_bond_angstrom": 2.09, "share_of_its_oxygens_on_Si": 0.32, "share_of_its_oxygens_on_Hf": 0.63}}, "Si_O_Si_bridges": 44, "oxygens_on_one_Si": 9, "O_O_bonds": 0}, "structure_from_the_learned_potentials": {"cell_angstrom": [10.5, 10.5, 29.0], "elements": "O Si Si O O Si Si O O Si O O Si O O O O O Si O O O O O O O O O Si O O Si O O O Si Si O O O Si O O O Si O O Si O O Si Si Si O Si O O O O Si O O Si Si Si O Si Si O O O O O O Hf O Hf Hf O O O O Hf Hf O Hf O O O O O O Hf Hf O O Hf Hf O O Hf O O Hf Hf O O O O Hf Hf O O Hf O O Hf O O O O O Hf O O Hf O Hf O Hf O O O O Hf O O O Hf O O O O Hf Ce O O O Zr Ce Zr O Ce O Zr O O O Ce O O O O O O O O Zr", "tags": "011101000001011010001111010101010000000011110111101000111001010111011001112211222121221112221211221122122221111211211122121212111222221211221121111111111111111111111111", "positions_angstrom": [[0.079, 10.281, 7.47], [6.375, 2.951, 11.321], [7.806, 5.468, 10.424], [9.418, 5.416, 10.68], [1.404, 2.57, 7.266], [7.194, 3.364, 8.825], [5.028, 10.358, 6.835], [2.867, 2.865, 5.156], [10.083, 4.404, 7.49], [9.795, 4.608, 5.879], [2.537, 8.238, 8.239], [5.951, 2.842, 9.756], [1.362, 2.436, 5.645], [8.562, 8.817, 11.788], [4.312, 0.207, 11.091], [9.0, 10.304, 5.311], [7.388, 7.028, 10.385], [5.268, 10.115, 8.414], [1.043, 3.939, 8.066], [8.203, 4.44, 5.527], [8.566, 9.193, 9.072], [3.421, 6.437, 11.89], [9.996, 3.025, 11.63], [9.763, 0.274, 20.171], [4.459, 1.349, 6.531], [9.538, 0.641, 12.045], [0.972, 0.906, 5.255], [4.235, 8.214, 10.136], [0.024, 10.211, 5.833], [1.174, 4.93, 12.046], [4.045, 9.175, 6.302], [4.65, 0.92, 12.567], [6.815, 3.069, 7.31], [0.403, 8.743, 5.312], [2.076, 5.134, 7.672], [9.358, 0.05, 8.523], [3.682, 5.298, 7.893], [0.218, 3.483, 5.118], [10.279, 6.094, 5.429], [7.656, 1.917, 5.192], [3.433, 6.803, 10.313], [1.422, 10.312, 12.847], [8.499, 2.818, 9.583], [0.944, 3.856, 9.657], [0.621, 7.326, 6.052], [4.075, 5.575, 9.45], [5.104, 2.49, 12.211], [4.984, 9.664, 10.005], [6.475, 9.488, 10.594], [2.228, 7.192, 5.841], [1.863, 0.714, 14.099], [4.264, 2.882, 6.002], [7.805, 0.562, 6.056], [8.265, 0.832, 7.602], [9.145, 1.853, 10.877], [3.428, 1.017, 13.654], [7.334, 4.977, 8.956], [6.435, 10.212, 6.052], [4.238, 3.925, 7.26], [1.997, 6.172, 12.67], [4.31, 6.599, 7.14], [0.515, 8.834, 10.042], [3.308, 7.849, 6.85], [0.125, 4.347, 10.98], [1.133, 7.829, 8.947], [9.911, 0.918, 9.726], [7.058, 3.302, 5.74], [7.798, 8.59, 10.376], [1.822, 6.715, 9.948], [5.545, 3.432, 5.123], [0.199, 7.421, 7.636], [8.707, 7.294, 16.346], [9.838, 2.173, 18.169], [9.071, 0.277, 16.535], [4.195, 3.773, 22.356], [0.314, 3.776, 23.831], [5.903, 9.054, 19.764], [5.868, 5.526, 19.762], [5.611, 5.528, 21.873], [3.081, 5.523, 22.068], [2.755, 0.272, 23.879], [9.922, 8.984, 18.16], [6.859, 2.022, 23.457], [0.592, 5.529, 19.761], [8.332, 5.523, 22.068], [6.86, 9.022, 23.457], [5.917, 0.192, 13.289], [7.367, 9.076, 18.254], [9.73, 4.738, 15.162], [8.004, 7.271, 23.88], [5.564, 3.776, 23.828], [5.608, 2.026, 21.871], [3.271, 3.843, 18.431], [1.61, 9.02, 23.458], [9.839, 5.368, 18.117], [1.779, 3.834, 19.914], [1.61, 5.522, 23.459], [4.197, 7.273, 22.358], [7.024, 0.268, 20.072], [6.983, 7.235, 19.925], [1.61, 2.022, 23.456], [0.314, 0.276, 23.83], [4.701, 2.323, 18.069], [9.447, 3.773, 22.356], [9.446, 7.274, 22.357], [0.313, 7.277, 23.833], [0.359, 2.027, 21.873], [0.988, 7.496, 15.89], [9.371, 9.41, 14.123], [0.721, 9.044, 19.747], [7.953, 0.094, 13.089], [3.082, 9.022, 22.068], [6.989, 3.788, 19.91], [4.344, 4.74, 14.875], [8.005, 0.272, 23.879], [4.464, 3.775, 20.203], [8.525, 0.238, 18.566], [4.505, 5.621, 18.311], [2.755, 7.27, 23.881], [3.081, 2.025, 22.067], [7.954, 3.503, 16.471], [8.332, 9.024, 22.068], [5.836, 1.982, 19.768], [2.756, 3.772, 23.882], [1.77, 7.275, 20.122], [9.446, 0.274, 22.355], [4.507, 0.322, 20.083], [8.454, 3.722, 18.533], [9.728, 3.792, 20.215], [4.195, 0.274, 22.356], [5.563, 0.277, 23.829], [0.361, 5.527, 21.874], [8.332, 2.024, 22.067], [5.563, 7.276, 23.832], [3.254, 7.288, 18.713], [0.36, 9.026, 21.872], [4.584, 8.809, 18.268], [8.061, 1.543, 14.474], [6.86, 5.522, 23.458], [5.61, 9.026, 21.874], [4.49, 7.26, 20.304], [7.267, 1.858, 18.223], [8.006, 3.772, 23.881], [0.721, 2.071, 19.69], [3.279, 0.243, 17.977], [1.032, 7.458, 12.758], [3.185, 4.356, 16.369], [6.047, 5.708, 15.131], [7.868, 5.493, 15.909], [1.038, 5.538, 16.014], [10.224, 9.119, 15.897], [6.994, 4.487, 11.529], [6.161, 1.656, 16.047], [1.747, 0.307, 19.805], [0.135, 9.131, 12.026], [1.39, 10.399, 15.494], [5.169, 3.009, 14.869], [1.056, 2.122, 14.363], [9.79, 2.213, 15.559], [4.743, 0.273, 16.361], [2.593, 5.613, 14.105], [7.552, 1.808, 11.627], [2.051, 8.864, 18.143], [9.724, 7.244, 20.142], [7.314, 5.56, 17.985], [2.053, 2.182, 18.035], [1.958, 5.681, 18.158], [8.478, 7.34, 18.463]]}, "structure_after_r2SCAN": {"cell_angstrom": [10.5, 10.5, 29.0], "elements": "O Si Si O O Si Si O O Si O O Si O O O O O Si O O O O O O O O O Si O O Si O O O Si Si O O O Si O O O Si O O Si O O Si Si Si O Si O O O O Si O O Si Si Si O Si Si O O O O O O Hf O Hf Hf O O O O Hf Hf O Hf O O O O O O Hf Hf O O Hf Hf O O Hf O O Hf Hf O O O O Hf Hf O O Hf O O Hf O O O O O Hf O O Hf O Hf O Hf O O O O Hf O O O Hf O O O O Hf Ce O O O Zr Ce Zr O Ce O Zr O O O Ce O O O O O O O O Zr", "tags": "011101000001011010001111010101010000000011110111101000111001010111011001112211222121221112221211221122122221111211211122121212111222221211221121111111111111111111111111", "positions_angstrom": [[0.079, 10.281, 7.47], [6.453, 2.978, 11.278], [7.879, 5.49, 10.403], [9.489, 5.457, 10.672], [1.404, 2.57, 7.266], [7.266, 3.399, 8.796], [5.028, 10.358, 6.835], [2.867, 2.865, 5.156], [10.083, 4.404, 7.49], [9.795, 4.608, 5.879], [2.537, 8.238, 8.239], [6.03, 2.874, 9.724], [1.362, 2.436, 5.645], [8.609, 8.891, 11.783], [4.353, 0.225, 11.048], [9.0, 10.304, 5.311], [7.45, 7.042, 10.426], [5.268, 10.115, 8.414], [1.043, 3.939, 8.066], [8.203, 4.44, 5.527], [8.587, 9.192, 9.071], [3.469, 6.463, 11.866], [10.036, 3.076, 11.637], [10.159, 0.526, 20.039], [4.459, 1.349, 6.531], [9.633, 0.713, 12.052], [0.972, 0.906, 5.255], [4.249, 8.218, 10.115], [0.024, 10.211, 5.833], [1.225, 4.97, 12.067], [4.045, 9.175, 6.302], [4.764, 0.946, 12.483], [6.815, 3.069, 7.31], [0.403, 8.743, 5.312], [2.076, 5.134, 7.672], [9.358, 0.05, 8.523], [3.682, 5.298, 7.893], [0.218, 3.483, 5.118], [10.279, 6.094, 5.429], [7.656, 1.917, 5.192], [3.448, 6.813, 10.282], [1.572, 10.392, 12.708], [8.578, 2.869, 9.56], [0.982, 3.861, 9.662], [0.621, 7.326, 6.052], [4.083, 5.568, 9.447], [5.179, 2.511, 12.141], [5.007, 9.658, 9.983], [6.492, 9.472, 10.574], [2.228, 7.192, 5.841], [2.031, 0.771, 13.97], [4.264, 2.882, 6.002], [7.805, 0.562, 6.056], [8.265, 0.832, 7.602], [9.209, 1.9, 10.853], [3.589, 1.071, 13.602], [7.411, 5.014, 8.93], [6.435, 10.212, 6.052], [4.238, 3.925, 7.26], [2.046, 6.232, 12.649], [4.31, 6.599, 7.14], [0.531, 8.851, 10.025], [3.308, 7.849, 6.85], [0.189, 4.386, 10.982], [1.136, 7.83, 8.94], [9.922, 0.918, 9.722], [7.058, 3.302, 5.74], [7.83, 8.607, 10.384], [1.829, 6.724, 9.953], [5.545, 3.432, 5.123], [0.199, 7.421, 7.636], [9.043, 7.499, 16.24], [10.206, 2.432, 18.032], [9.467, 0.514, 16.418], [4.609, 4.021, 22.24], [0.727, 4.024, 23.715], [6.298, 9.295, 19.646], [6.259, 5.767, 19.647], [6.024, 5.776, 21.758], [3.494, 5.771, 21.952], [3.168, 0.52, 23.763], [10.284, 9.207, 18.046], [7.272, 2.27, 23.341], [0.984, 5.772, 19.665], [8.746, 5.771, 21.953], [7.273, 9.269, 23.341], [6.027, 0.204, 13.182], [7.747, 9.319, 18.134], [10.012, 4.922, 15.089], [8.418, 7.519, 23.764], [5.978, 4.024, 23.713], [6.021, 2.274, 21.755], [3.644, 4.087, 18.345], [2.023, 9.268, 23.342], [10.219, 5.594, 18.01], [2.166, 4.079, 19.832], [2.023, 5.77, 23.343], [4.61, 7.521, 22.242], [7.428, 0.513, 19.965], [7.388, 7.473, 19.809], [2.023, 2.27, 23.341], [0.727, 0.524, 23.714], [5.08, 2.584, 17.952], [9.86, 4.021, 22.241], [9.859, 7.522, 22.241], [0.726, 7.525, 23.717], [0.772, 2.274, 21.757], [1.316, 7.686, 15.881], [9.566, 9.524, 14.066], [1.107, 9.277, 19.633], [8.049, 0.14, 13.058], [3.496, 9.27, 21.953], [7.387, 4.025, 19.791], [4.585, 5.009, 14.733], [8.418, 0.519, 23.763], [4.866, 4.018, 20.086], [8.906, 0.484, 18.446], [4.89, 5.861, 18.204], [3.168, 7.518, 23.765], [3.495, 2.272, 21.952], [8.213, 3.735, 16.336], [8.745, 9.271, 21.953], [6.23, 2.222, 19.654], [3.169, 4.02, 23.766], [2.175, 7.517, 20.029], [9.859, 0.522, 22.24], [4.904, 0.571, 19.958], [8.834, 3.956, 18.416], [10.112, 4.033, 20.092], [4.608, 0.521, 22.24], [5.976, 0.525, 23.713], [0.774, 5.775, 21.758], [8.745, 2.272, 21.951], [5.976, 7.524, 23.716], [3.642, 7.529, 18.606], [0.773, 9.274, 21.757], [4.968, 9.045, 18.164], [8.141, 1.62, 14.455], [7.274, 5.77, 23.342], [6.024, 9.274, 21.758], [4.898, 7.503, 20.184], [7.636, 2.085, 18.093], [8.419, 4.02, 23.765], [1.094, 2.318, 19.568], [3.638, 0.472, 17.916], [1.089, 7.522, 12.752], [3.535, 4.597, 16.285], [6.294, 5.96, 15.062], [8.128, 5.739, 15.796], [1.303, 5.732, 15.996], [10.512, 9.282, 15.802], [7.065, 4.509, 11.504], [6.378, 1.982, 15.964], [2.131, 0.546, 19.7], [0.213, 9.21, 11.995], [1.669, 10.46, 15.36], [5.401, 3.296, 14.67], [1.21, 2.181, 14.229], [9.94, 2.425, 15.352], [5.044, 0.528, 16.264], [2.697, 5.738, 14.088], [7.626, 1.83, 11.594], [2.426, 9.101, 18.052], [10.125, 7.484, 20.022], [7.684, 5.793, 17.87], [2.432, 2.431, 17.951], [2.336, 5.915, 18.075], [8.857, 7.58, 18.363]]}, "run_times": ["melt and quench of 2 cells with the learned potential PET-MAD, 64 runs (168 atoms): 3,961 to 6,236 s each on 4 vCPUs (AMD EPYC, Intel Xeon).", "r²SCAN relaxation, 126 runs (168 atoms): 419 to 7,261 s each on 16 vCPUs (AMD EPYC, Intel Xeon).", "HSE06 single point, 4 runs (168 atoms): 572 to 2,660 s each on 16 vCPUs (AMD EPYC, Intel Xeon).", "r²SCAN relaxation, with no result as it passed its time limit: 21,604 s on 16 vCPUs (AMD EPYC)."]}